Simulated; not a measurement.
{"formula": "Hf2MoAg", "space_group": "P4/mmm", "property": "relaxed structure and formation energy", "method": {"name": "r²SCAN", "program": "dft", "known_error": "On alloys and other crystals with few anions or none in our tests, it missed measured formation enthalpies by 0.05 eV per atom and volumes by 1.5% on average. Its competing phases and elements may have used any of our builds. Put on one zero, their energies agreed within 0.13 meV per atom in nine of ten, but about one magnetic run in fifty ended in another state."}, "notes": ["A learned potential took the relaxation's first steps, and DFT finished it. No distortion of lower symmetry was looked for, except any that an order of spins or orbitals brings, so the crystal may be unstable against one.", "The values with spin–orbit coupling rest on a further run, with no atom moved. All the others leave it out.", "The hull is built from a list of measured and predicted phases of these elements, in the same method. Most of those were relaxed by a learned potential and then loosely by DFT, which in a few left the potential's cell as it was.", "In our tests the cohesive energies of 22 transition metals missed by 0.4 eV per atom on average, and a compound carries its elements' errors in proportion.", "The states at the Fermi level are averaged over about 0.1 eV.", "The formation energy is relative to hcp Hf, bcc Mo and fcc Ag.", "Our list of phases has no other structure of this formula, so none was compared."], "values": {"formation_energy_eV_per_atom": -0.096, "energy_above_hull_meV_per_atom": 33, "cohesive_energy_eV_per_atom": 5.4, "band_gap_eV": 0.0, "states_at_fermi_level_per_eV_per_atom": 0.73, "unenhanced_sommerfeld_coefficient_mJ_per_K2_per_mol_of_atoms": 1.72, "density_g_per_cm3": 12.28, "volume_Å3_per_atom": 18.95, "magnetic_order": "none", "formation_energy_with_spin_orbit_eV_per_atom": -0.099, "band_gap_with_spin_orbit_eV": 0.0, "states_at_fermi_level_with_spin_orbit_per_eV_per_atom": 0.74, "dimensions_of_bonding": 3, "is_polar": false, "nearest_neighbours_Å": {"Hf–Mo": 2.83, "Hf–Ag": 2.99}, "neighbours": {"Hf": "4 Mo at 2.83 Å, 4 Ag at 2.99 Å and 6 Hf (1 at 3.07, 4 at 3.37 and 1 at 3.62 Å)", "Mo": "8 Hf at 2.83 Å, 2 Ag at 3.35 Å and 4 Mo at 3.37 Å", "Ag": "8 Hf at 2.99 Å, 2 Mo at 3.35 Å and 4 Ag at 3.37 Å"}, "lowest_mixture_of_other_formulas": [{"formula": "Hf2Ag", "space_group": "I4/mmm", "share_of_atoms": 0.375, "formation_energy_eV_per_atom": -0.105, "structure_is_from": "the Materials Project"}, {"formula": "HfMo2", "space_group": "Fd-3m", "share_of_atoms": 0.375, "formation_energy_eV_per_atom": -0.166, "structure_is_from": "the Materials Project"}, {"formula": "HfAg", "space_group": "P4/nmm", "share_of_atoms": 0.25, "formation_energy_eV_per_atom": -0.11, "structure_is_from": "the Materials Project"}], "energy_above_that_mixture_meV_per_atom": 33}, "structure": {"cell": {"a": 3.366, "c": 6.692}, "sites": [["Hf", "2g", 0, 0, 0.2297], ["Mo", "1c", 0.5, 0.5, 0], ["Ag", "1d", 0.5, 0.5, 0.5]], "relaxed_in": "r²SCAN", "before_relaxation": {"source": "a calculated one from the Alexandria database", "space_group": "P4/mmm", "cell": {"a": 3.38, "c": 6.719}, "sites": [["Hf", "2g", 0, 0, 0.2293], ["Mo", "1c", 0.5, 0.5, 0], ["Ag", "1d", 0.5, 0.5, 0.5]]}}, "notes_on_the_results": {"notes": ["No lower state came from starting with parallel or opposed spins. The first, coarse run had moments, which died in the relaxation."]}, "run_times": {"relaxation_and_ground_state": ["The learned potential PET-MAD, first guess at the structure, which DFT may not use (4 atoms): 14 s on 4 vCPUs (AMD EPYC).", "r²SCAN single point, 17 runs: from 4 s (4 atoms, 512 k-points, light settings) to 30 s (8 atoms, 256 k-points, spin-polarised, light settings) on 4 vCPUs (AMD EPYC), summing to 4.3 min.", "r²SCAN relaxation, 2 runs (4 atoms, 486 k-points, spin-polarised, 5 steps): 18 to 26 s each on 4 vCPUs (AMD EPYC).", "r²SCAN relaxation (4 atoms, 2,744 k-points, 6 steps): 14 s on 16 vCPUs (AMD EPYC).", "r²SCAN single point with band energies (4 atoms, 576 k-points, bands at 270 k-points): 16 s on 4 vCPUs (AMD EPYC).", "r²SCAN single point with density of states (4 atoms, 1,728 k-points): 15 s on 4 vCPUs (AMD EPYC).", "r²SCAN+SOC single point with density of states (4 atoms, 1,728 k-points): 18 s on 16 vCPUs (AMD EPYC).", "Together these used 32 vCPU-minutes."]}}